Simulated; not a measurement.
{"formula": "SmNpN2Te", "space_group": "P2_1/m", "property": "relaxed structure and formation energy", "method": {"name": "r²SCAN", "program": "Our DFT code, and our DFT code for spin–orbit coupling", "known_error": "On compounds of Pa to Cm in our tests, with or without rVV10, it missed over 50 measured formation enthalpies by 0.07 to 0.08 eV per atom and 147 volumes by 2.2% on average."}, "notes": ["A learned potential took the relaxation's first steps, and DFT finished it. No distortion of lower symmetry was looked for, except any that an order of spins or orbitals brings, so the crystal may be unstable against one.", "The values with spin–orbit coupling rest on a further run, with no atom moved and the spins started along c. All the others leave it out. With Pa to Cm we haven't tested the coupling's effect on the formation energy against measurement, and it can differ much between functionals and between programs.", "The hull is built from a list of measured and predicted phases of these elements, in the same method. Most of those were relaxed by a learned potential and then loosely by DFT, which in a few left the potential's cell as it was.", "A label such as N1 counts that element's sites, in the structure's order.", "Our list of phases has no other structure of this formula, so none was compared.", "Sm is calculated as trivalent, with its 4f electrons held in the core, so their moment and levels are left out. Its PAW file is pslibrary's, regenerated with an added f projector that was set by agreement with VASP.", "A partly filled 5f shell has several states in r²SCAN, and a calculation can end in one that is up to 0.1 eV per atom above the lowest, with another gap and another ranking of the magnetic orders.", "The moments on neptunium are the spins alone, without the orbital moment, which opposes the spin and is usually as large or larger. The real moments on neptunium, and their order, may be quite different, or they may vanish.", "Neptunium has no stable isotope, so this crystal is radioactive.", "Its two gaps alone don't show whether spin–orbit coupling has inverted the bands.", "r²SCAN can choose the wrong magnetic order, or give one to a crystal that really has none."], "caution": "Some of these results are doubtful; see the notes after them.", "values": {"formation_energy_eV_per_atom": -1.664, "energy_above_hull_meV_per_atom": 0, "band_gap_eV": 0.1, "gap_is_direct": false, "least_direct_gap_eV": 0.12, "density_g_per_cm3": 8.49, "volume_Å3_per_atom": 21.24, "magnetic_order_without_4f_moments": "ferromagnetic", "kind_of_order_is_decided_in_this_method": false, "net_moment_without_4f_moments_μB_per_formula_unit": 2.0, "formation_energy_with_spin_orbit_eV_per_atom": -1.683, "band_gap_with_spin_orbit_eV": 0.06, "dimensions_of_bonding": 3, "is_polar": false, "nearest_neighbours_Å": {"Np–N": 2.01, "Sm–N": 2.36, "Sm–Te": 3.2}, "neighbours": {"Sm": "4 N (2 at 2.36, 1 at 2.42 and 1 at 2.47 Å) and 3 Te (1 at 3.20 and 2 at 3.39 Å) [1 more Te at 4.19 Å]", "Np": "4 N (1 at 2.01, 1 at 2.22 and 2 at 2.23 Å) and 3 Te (1 at 3.26 and 2 at 3.40 Å)", "N1": "3 Np (1 at 2.22 and 2 at 2.23 Å) and 1 Sm at 2.47 Å", "N2": "1 Np at 2.01 Å and 3 Sm (2 at 2.36 and 1 at 2.42 Å)", "Te": "3 Sm (1 at 3.20 and 2 at 3.39 Å) and 3 Np (1 at 3.26 and 2 at 3.40 Å)"}, "shortest_distances_of_other_pairs_Å": {"Np–Np": 3.54, "Sm–Np": 3.55, "Sm–Sm": 3.67}, "lowest_mixture_of_other_formulas": [{"formula": "Np2N2Te", "space_group": "I4/mmm", "share_of_atoms": 0.4, "formation_energy_eV_per_atom": -1.656, "structure_is_by_analogy": true}, {"formula": "Sm2NpN4", "space_group": "Pbam", "share_of_atoms": 0.28, "formation_energy_eV_per_atom": -1.664, "structure_is_from": "Alexandria"}, {"formula": "Sm3NTe3", "space_group": "P2_1/c", "share_of_atoms": 0.28, "formation_energy_eV_per_atom": -1.76, "structure_is_by_analogy": true}, {"formula": "N2", "space_group": "Pa-3", "share_of_atoms": 0.04, "formation_energy_eV_per_atom": -0.016, "structure_is_from": "the Materials Project"}], "energy_above_that_mixture_meV_per_atom": -42}, "structure": {"cell": {"a": 6.887, "b": 4.095, "c": 7.871, "beta": 106.84}, "sites": [["Sm", "2e", 0.1808, 0.25, 0.4257], ["Np", "2e", 0.1476, 0.25, 0.9017], ["N", "2e", 0.9852, 0.25, 0.108], ["N", "2e", 0.9938, 0.25, 0.6429], ["Te", "2e", 0.5454, 0.25, 0.2494]], "relaxed_in": "r²SCAN", "before_relaxation": {"source": "a calculated one from the Alexandria database", "space_group": "P2_1/m", "cell": {"a": 6.853, "b": 4.077, "c": 7.855, "beta": 106.17}, "sites": [["Sm", "2e", 0.1787, 0.25, 0.4238], ["Np", "2e", 0.1521, 0.25, 0.9045], ["N", "2e", 0.9813, 0.25, 0.1035], ["N", "2e", 0.9945, 0.25, 0.6437], ["Te", "2e", 0.5484, 0.25, 0.2452]]}}, "notes_on_the_results": {"notes": ["Through its 4 N and 3 Te, Sm shares a face with 1 Np, edges with 6 Sm and 3 Np, and corners with 6 Np. Through its 4 N and 3 Te, Np shares a face with 1 Sm, edges with 3 Sm and 6 Np, and corners with 6 Sm.", "The formation energy is relative to rhombohedral Sm (with weak antiferromagnetic 5d moments in r²SCAN; another order or stacking of that metal may lie slightly lower), α-Np, N₂ molecules and trigonal Te.", "Formation energies here have false steps from one lanthanide to the next. The energy above the hull mostly cancels these steps. These calculations overstate the lanthanides' contraction. In our r²SCAN tests against measured cells, insulators' volumes were typically 2% too large with Pr or Nd and 1 to 2% too small with Dy to Tm, against 0.5% too large with Y, La or Lu. Sm's empty 4f level may really lie below the conduction band, and narrow the gap.", "The magnetic order is undecided, since the lowest states are too close to rank with confidence.", "The gap depends on the order: in r²SCAN and on the same k-points, another state, with opposed spins and no net moment, has a gap that is 0.13 eV wider.", "The band gap is indirect, from Γ to a point near k = (0.22, 0.11, 0.16). Both edges of the gap belong to the majority spin. The least direct gap within one spin lies at Γ. r²SCAN puts the filled 5f levels of neptunium too high and the empty ones too low, so the real gap may be much wider than r²SCAN's. Here k is in the reciprocal axes of the conventional cell.", "The earlier builds can't add it with PAW files that hold 4f electrons in the core. The runs started from the ground state's moments, but not from its filling of the f orbitals, and may have ended in another. The two runs' gaps are 0.06 eV with the coupling and 0.13 eV without it. The gap with the coupling is given as it stands, so its difference from the ground state's own gap includes the change of PAW data. The run with the coupling was started afresh, and also from the state without it. The starts ended within 0.1 meV per atom of each other, and the first is given. The spins' common axis was held where it started, and another may be lower in energy."]}, "run_times": {"relaxation_and_ground_state": ["The learned potential PET-OMat, first guess at the structure, which DFT may not use (10 atoms): 10 s on 4 vCPUs (AMD EPYC).", "Our DFT code, r²SCAN single point, 9 runs (10 atoms): from 24 s (54 k-points, light settings) to 1.7 min (72 k-points, spin-polarised, light settings) on 4 vCPUs (Intel Xeon), summing to 11 min.", "Our DFT code, r²SCAN single point, 24 runs (spin-polarised): from 22 s (20 atoms, 30 k-points, light settings) to 5.0 min (40 atoms, 16 k-points, light settings) on 16 vCPUs (Intel Xeon), summing to 26 min.", "Our DFT code, r²SCAN relaxation (10 atoms, 96 k-points, spin-polarised, 9 steps): 2.3 min on 16 vCPUs (Intel Xeon).", "Our DFT code, r²SCAN single point with band energies, 2 runs (10 atoms, 200 k-points, spin-polarised): 44 s (bands at 35 k-points) and 64 s (bands at 193 k-points) on 16 vCPUs (Intel Xeon).", "Our DFT code, r²SCAN single point with band energies (10 atoms, 54 k-points, bands at 17 k-points, spin-polarised): 53 s on 4 vCPUs (Intel Xeon).", "Our DFT code, r²SCAN+SOC single point with band energies, 2 runs (10 atoms, 54 k-points, bands at 17 k-points, with a search for the band edges over many further k-points): 4.8 min and 8.6 min (after an SCF without the coupling) on 4 vCPUs (Intel Xeon).", "Together these used 9.7 vCPU-hours."]}}